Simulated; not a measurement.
{"formula": "Cd", "space_group": "P6_3/mmc", "property": "the elastic constants, and the bulk, shear and Young's moduli", "method": {"name": "small strains, starting from the crystal as relaxed in vdW-DF2", "program": "VASP 6.6.1", "run_in": "vdW-DF2", "as_run": ["VASP strained the relaxed crystal, in vdW-DF2."], "in_general": "The cell is strained slightly along each independent direction, its atoms are relaxed, and the elastic constants are read from the stresses, in the ground state's own method and magnetic order. The moduli are Hill's means for a dense polycrystal at 0 K. They say how a perfect crystal gives at first, and nothing of when it yields or breaks. Our DFT code, VASP or ABINIT gives the forces and stresses, and our own scripts fit the constants to them. Outside our DFT code they also relax the atoms, and they correct VASP's stress for its cutoff."}, "notes": ["VASP strained the relaxed crystal, in vdW-DF2."], "caution": "Some of these results are doubtful; see the notes after them.", "values": {"bulk_modulus_in_GPa": null, "shear_modulus_in_GPa": null, "Young's_modulus_in_GPa": null}, "structure": {"cell": {"a": 3.362, "c": 6.056}, "sites": [["Cd", "2c", "1/3", "2/3", 0.25]], "relaxed_in": "vdW-DF2", "starting_structure": "a measured one from the Crystallography Open Database"}, "notes_on_the_results": {"notes": ["Stiffness: a strain of about 2% moves atoms by up to 0.97 Å, too far for the stresses to be taken as linear in it, so there are no reliable elastic constants. The crystal is very soft along that motion, or unstable. Atoms of the site Cd move furthest, one of them roughly along [1−10], under the strain ε₁ = +0.5%, ε₂ = +1.5%, ε₄ = +1.5%, ε₅ = −2.6%, ε₆ = +1.7% (x along a and y in the plane of a and b).", "A linear fit to the stresses all the same gives, in GPa, C₁₁ = 6.9, C₁₂ = 12.6, C₁₃ = −8.8, C₃₃ = 12.0, C₄₄ = 1.2 (atoms relaxed under strains of about 2%, x along a and y in the plane of a and b). By those the crystal would be mechanically unstable. These numbers may be far off, and don't count as results."]}, "run_times": {"this_calculation": ["The learned potential PET-OMat, finite-difference Hessian to precondition DFT's relaxation, 4 runs (2 atoms): 1 to 8 s each on 4 vCPUs (Intel Xeon), summing to 18 s.", "VASP, vdW-DF2 relaxation in a fixed cell for the elastic constants, 4 runs (2 atoms, 8,064 k-points): from 58 s (1 step) to 37 min (12 steps) on 16 vCPUs, summing to 63 min.", "Together these used 17 vCPU-hours."]}}